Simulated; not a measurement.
{"formula": "ZrMoB3", "space_group": "Cmcm", "property": "electric field gradients and quadrupole couplings", "method": {"name": "r²SCAN", "program": "dft", "known_error": "In our tests on 74 crystals, 83 quadrupole couplings of various elements lay typically 10% from the measured ones, and within 25% four times in five, though small ones can be far off."}, "notes": ["The gradients are for atoms at rest. Vzz is the tensor's principal value of largest size. A coupling is the size of eQVzz/h, for the isotope's tabulated quadrupole moment Q (Stone, IAEA, INDC(NDS)-0833, 2021). A site's number counts its element's sites in the structure's order."], "caution": "Some of these results are doubtful; see the notes after them.", "values": {"sites": {"Zr": {"Vzz_1e21_V_per_m2": 2.57, "asymmetry": 0.42, "isotope": "91Zr", "quadrupole_coupling_size_MHz": 10.9, "highest_NQR_line_MHz": 3.18}, "Mo": {"Vzz_1e21_V_per_m2": -6.93, "asymmetry": 0.72, "isotope": "95Mo", "quadrupole_coupling_size_MHz": 3.69, "highest_NQR_line_MHz": 1.02}, "B1": {"Vzz_1e21_V_per_m2": 0.27, "asymmetry": 0.25, "Vzz_axis": "along b (towards a neighbouring B)", "isotope": "11B", "quadrupole_coupling_size_MHz": 0.265, "highest_NQR_line_MHz": 0.134}, "B2": {"Vzz_1e21_V_per_m2": 0.24, "asymmetry": 0.57, "Vzz_axis": "along b (towards a neighbouring B)", "isotope": "11B", "quadrupole_coupling_size_MHz": 0.24, "highest_NQR_line_MHz": 0.126}, "B3": {"Vzz_1e21_V_per_m2": 0.13, "asymmetry": 0.94, "Vzz_axis": "along c", "isotope": "11B", "quadrupole_coupling_size_MHz": 0.131, "highest_NQR_line_MHz": 0.075}}}, "structure": {"cell": {"a": 3.379, "b": 19.34, "c": 3.14}, "sites": [["Zr", "4c", 0, 0.0723, 0.25], ["Mo", "4c", 0, 0.7947, 0.25], ["B", "4c", 0, 0.3795, 0.25], ["B", "4c", 0, 0.4767, 0.25], ["B", "4c", 0, 0.6695, 0.25]], "relaxed_in": "r²SCAN", "starting_structure": "a calculated one from the Alexandria database"}, "ground_state": {"method": "r²SCAN", "program": "dft", "energy_above_hull_meV_per_atom": 65, "magnetic_order": "none"}, "notes_on_the_results": {"notes": ["By Löwdin's projections, B1's p orbital along the axis of Vzz holds 0.83 electrons, and the two across it 0.88 each on average; B2's p orbital along the axis of Vzz holds 0.83 electrons, and the two across it 0.89 each on average; B3's p orbital along the axis of Vzz holds 0.82 electrons, and the two across it 0.90 each on average. These counts move charge from anions to cations, so they compare only between sites with like neighbours, and to about 0.03 electron. In our tests an imbalance of under 0.2 electron followed the gradient poorly.", "At Zr and Mo, a coarser mesh of k-points may change the gradient by up to a quarter, or by 0.04 × 10²¹ V/m² where it is small.", "Where the asymmetry is near 1, Vzz's sign and axis say little."]}, "run_times": {"this_property": ["r²SCAN single point with electric field gradients, 2 runs (10 atoms): 12 s (1,920 k-points) and 17 s (3,744 k-points) on 16 vCPUs (AMD EPYC).", "r²SCAN single point (10 atoms, 880 k-points): 18 s on 4 vCPUs (AMD EPYC).", "Together these used 8.9 vCPU-minutes."]}}